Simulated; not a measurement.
{"formula": "CsIF2", "space_group": "P6_3/mmc", "property": "relaxed structure and formation energy", "method": {"name": "r²SCAN", "program": "dft", "known_error": "On oxides and halides in our tests, it missed measured formation enthalpies by 0.07 eV per atom and volumes by 1% on average. Its competing phases and elements may have used any of our builds. Put on one zero, their energies agreed within 0.13 meV per atom in nine of ten, but about one magnetic run in fifty ended in another state."}, "notes": ["A learned potential took the relaxation's first steps, and DFT finished it. No distortion of lower symmetry was looked for, except any that an order of spins or orbitals brings, so the crystal may be unstable against one.", "The values with spin–orbit coupling rest on a further run, with no atom moved. All the others leave it out.", "The hull is built from a list of measured and predicted phases of these elements, in the same method. Most of those were relaxed by a learned potential and then loosely by DFT, which in a few left the potential's cell as it was.", "The formation energy is relative to bcc Cs, solid I₂ and F₂ molecules.", "The gap of a halide in r²SCAN is typically 25 to 35% too narrow, by our tests.", "With spin–orbit coupling a gap in r²SCAN is usually too narrow, so it needn't be nearer the real one than the gap without."], "structure": {"cell": {"a": 4.981, "c": 12.269}, "sites": [["Cs", "2a", 0, 0, 0], ["I", "2c", "1/3", "2/3", 0.25], ["F", "4f", "1/3", "2/3", 0.0785]], "relaxed_in": "r²SCAN", "before_relaxation": {"source": "a calculated one from the Alexandria database", "space_group": "P6_3/mmc", "cell": {"a": 4.952, "c": 13.072}, "sites": [["Cs", "2a", 0, 0, 0], ["I", "2c", "1/3", "2/3", 0.25], ["F", "4f", "1/3", "2/3", 0.0872]]}}, "values": {"formation_energy_eV_per_atom": -2.008, "energy_above_hull_meV_per_atom": 0, "cohesive_energy_eV_per_atom": 2.93, "band_gap_eV": 3.0, "gap_is_direct": true, "least_direct_gap_eV": 3.0, "density_g_per_cm3": 3.75, "volume_Å3_per_atom": 32.95, "magnetic_order": "none", "formation_energy_with_spin_orbit_eV_per_atom": -2.011, "band_gap_with_spin_orbit_eV": 2.73, "least_direct_gap_with_spin_orbit_eV": 2.73, "dimensions_of_bonding": 3, "is_polar": false, "nearest_neighbours_Å": {"I–F": 2.1, "Cs–F": 3.03}, "neighbours": {"Cs": "6 F at 3.03 Å", "I": "2 F at 2.10 Å (180° apart)", "F": "1 I at 2.10 Å and 3 Cs at 3.03 Å"}, "lowest_mixture_of_other_formulas": [{"formula": "Cs2IF7", "space_group": "C2/c", "share_of_atoms": 0.625, "formation_energy_eV_per_atom": -2.253, "structure_is_from": "Alexandria"}, {"formula": "CsI3", "space_group": "Pnma", "share_of_atoms": 0.25, "formation_energy_eV_per_atom": -0.958, "structure_is_from": "the Materials Project"}, {"formula": "CsF", "space_group": "Fm-3m", "share_of_atoms": 0.125, "formation_energy_eV_per_atom": -2.856, "structure_is_from": "the Materials Project"}], "energy_above_that_mixture_meV_per_atom": -4}, "notes_on_the_results": {"notes": ["Another structure of this formula, one from OQMD in space group R-3m, is level with the crystal, and has nearly the same volume.", "No moments survive from a start with parallel spins.", "The band gap is direct, at Γ."]}, "run_times": {"relaxation_and_ground_state": ["The learned potential PET-MAD, first guess at the structure, which DFT may not use (8 atoms): 15 s on 4 vCPUs (Intel Xeon).", "r²SCAN single point, 3 runs (8 atoms): from 6 s (50 k-points, spin-polarised) to 10 s (192 k-points) on 4 vCPUs, summing to 22 s.", "r²SCAN relaxation (8 atoms, 50 k-points, 6 steps): 14 s on 4 vCPUs (Intel Xeon).", "r²SCAN single point with band energies, 2 runs (8 atoms, 50 k-points): 5 s (bands at 3 k-points) and 9 s (bands at 45 k-points) on 4 vCPUs (AMD EPYC).", "r²SCAN+SOC single point with band energies (8 atoms, 32 k-points, bands at 6 k-points): 17 s on 4 vCPUs (Intel Xeon).", "r²SCAN+SOC single point with band energies (8 atoms, 32 k-points, with a search for the band edges over many further k-points): 12 s on 16 vCPUs (Intel Xeon).", "Together these used 8.7 vCPU-minutes."]}}